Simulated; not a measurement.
{"material": "P4₂/mnm RuO₂(100) on P4/mmm NbRu(101)", "family": "joints between two conductors", "design": {"substrate": "NbRu", "film": "RuO2", "fit": 1}, "method": "One abrupt interface between two stoichiometric slabs in vacuum, at 0 K, with the film strained to the substrate. Indices are on the axes of each space group's standard setting. Each crystal was relaxed beforehand in r²SCAN+rVV10 in VASP. The learned potential PET-MAD ranked its faces and endings, and with D3 chose the arrangement, and but for magnetic metals and some other magnets set the film's thinning and inner displacements and each slab's far face, which DFT holds as they are. r²SCAN+rVV10 in our DFT code (PAW, 480 eV, dipole correction) relaxed up to 6 Å on each side of the interface, and the same atoms of each slab alone, for up to three pairs of endings. The values are those of the pair with the highest work of separation less the cost of its two cuts, which is the potential's less what the bare slabs gain in DFT.", "check_against_measurements": {"summary": "The works were compared with published values for 30 pairs. The 6 pairs of solid elements, whose values rest on estimated surface energies, were 0.27 J/m² off (root mean square), but the 24 of a metal on a carbide, nitride or boride, mostly measured as liquid drops and then raised by 28% (the median by which the solid metals' calculated surface energies exceed their liquids' measured surface tensions), were 1.3 J/m² too high on average, and their differences hardly beat predicting none (1.15 against 1.26 J/m²). The work functions of 41 faces, nearly all of elements, were 0.31 eV off, and 0.11 eV too low on average. Works between other compounds, and the distance, are unchecked. About a fifth of the library was added after this comparison: most of its magnets, ordered alloys and semimetals, every crystal of over 24 atoms, and those with Pr, Nd or a noble gas.", "properties": {"work of separation": {"bar": "missed, with an error in a change of 1.18 J/m², against a bar of 0.45 and 1.44 for predicting no change", "least_change_taken_as_resolved": "1.45 J/m²"}, "contact potential": {"bar": "missed, with an error in a change of 0.41 eV, against a bar of 0.30 and 0.82 for predicting no change", "least_change_taken_as_resolved": "0.45 eV"}}}, "warnings": ["Nothing tests how far the two crystals would react in time, or whether this interface could be grown. Other faces, endings or oxygen contents can give very different values."], "substrate": {"formula": "NbRu", "space_group": "P4/mmm", "lattice_lengths_A": [3.039, 3.039, 3.399], "face": "(101)", "cells_in_the_ending": 1, "outer_planes_before_relaxing": "NbRu, NbRu at 2.3 Å", "on_the_relaxed_bare_face": "each element's outermost atom lies at a depth of 0.0 Å for Nb and 0.2 Å for Ru", "bare_work_function_eV": 4.5}, "film": {"formula": "RuO2", "space_group": "P4_2/mnm", "lattice_lengths_A": [4.469, 4.469, 3.11], "face": "(100)", "cells_in_the_ending": 1, "outer_planes_before_relaxing": "O, Ru at 0.9 Å, O at 1.7 Å, O at 2.2 Å", "on_the_relaxed_bare_face": "each element's outermost atom lies at a depth of 0.0 Å for O and 1.0 Å for Ru", "note": "The lattice lengths are the unstrained crystal's, and the bare levels the strained film's.", "bare_work_function_eV": 5.83}, "fit": "1 cell of RuO₂(100) on 1 of NbRu(101), with [001] along [010], in 13.9 Å² and 30 atoms; the film is strained by +2.0% and −2.3% in the plane and −0.6% along its normal", "values": {"work_of_separation_J_per_m2": 4.76, "shortest_distance_across_A": 2.07, "contact_potential_eV": 1.32}, "standard_errors": {}, "definitions": {"work_of_separation_J_per_m2": "The energy to part the interface into two relaxed slabs, with the film still strained.", "shortest_distance_across_A": "The shortest distance between an atom of the substrate and one of the film.", "contact_potential_eV": "The film's work function less the substrate's, on the bare faces that join."}, "search": ["the learned potential PET-MAD, with D3's dispersion, relaxed 32 placings, and has a work of separation of 4.81 J/m² for this one", "NbRu ends, before relaxing and in one cell of its face, in NbRu, NbRu at 2.3 Å", "RuO₂ ends, before relaxing and in one cell of its face, in O, Ru at 0.9 Å, O at 1.7 Å, O at 2.2 Å"], "other_endings": [], "bonding": "shortest distance across 2.07 Å (O–Ru, the film's atom first); contacts within 1.17 times their covalent radii and 0.7 Å of both atoms' shortest: O–Ru 7.2 per nm² at 2.07 Å, O–Nb 14.4 per nm² at 2.10 Å", "structure": {"cell_A": [[3.039, 0.0, 0.0], [0.0, 4.559, 0.0], [0.0, 0.0, 40.32]], "symbols": "Nb Ru Nb Ru Nb Ru Nb Ru Nb Ru Nb Ru O Ru O O Ru O O Ru O O Ru O O Ru O O Ru O", "substrate_atoms": 12, "positions_from_the_learned_potential_A": [[0.0, 3.11, 7.36], [1.53, 0.83, 7.59], [0.0, 0.82, 9.66], [1.52, 3.11, 9.58], [0.0, 3.04, 11.91], [1.52, 0.76, 11.91], [3.04, 0.69, 14.25], [1.52, 3.03, 14.04], [0.02, 2.52, 16.3], [1.54, 0.16, 16.61], [0.02, 0.31, 18.85], [1.54, 2.38, 18.48], [0.02, 0.94, 32.96], [1.54, 0.42, 31.97], [0.02, 4.01, 31.1], [1.54, 1.77, 30.67], [0.02, 2.62, 29.74], [1.54, 3.48, 28.83], [0.02, 1.19, 28.43], [1.54, 0.35, 27.51], [0.02, 4.09, 26.56], [1.54, 1.81, 26.23], [0.02, 2.64, 25.29], [1.54, 3.51, 24.41], [0.02, 1.24, 23.94], [1.54, 0.33, 23.06], [0.02, 3.95, 22.23], [1.54, 1.67, 21.6], [0.02, 2.61, 20.79], [1.54, 3.86, 19.93]], "relaxed_positions_A": [[0.0, 3.11, 7.36], [1.53, 0.83, 7.59], [0.0, 0.82, 9.66], [1.52, 3.11, 9.58], [0.0, 3.04, 11.91], [1.52, 0.76, 11.91], [3.04, 0.67, 14.28], [1.52, 3.01, 14.0], [0.02, 2.48, 16.29], [1.53, 0.12, 16.61], [0.01, 0.28, 18.85], [1.53, 2.35, 18.5], [0.01, 0.94, 32.97], [1.54, 0.41, 31.99], [0.02, 4.0, 31.11], [1.54, 1.76, 30.68], [0.02, 2.61, 29.75], [1.54, 3.47, 28.84], [0.02, 1.19, 28.44], [1.54, 0.34, 27.53], [0.02, 4.09, 26.58], [1.54, 1.8, 26.24], [0.02, 2.64, 25.31], [1.54, 3.51, 24.41], [0.02, 1.25, 23.97], [1.54, 0.34, 23.08], [0.02, 3.97, 22.26], [1.54, 1.69, 21.65], [0.02, 2.61, 20.83], [1.53, 3.87, 19.92]], "largest_force_eV_per_A": 0.03}, "run_times": ["structure search with the learned potential PET-MAD and D3 (30 atoms): 110 s on 16 vCPUs (AMD EPYC).", "r²SCAN+rVV10 relaxation of a slab in our DFT code, 3 runs (12 to 30 atoms): 20 to 48 s each on 16 vCPUs (AMD EPYC).", "r²SCAN+rVV10 single point of a slab in our DFT code, 3 runs (12 to 30 atoms): 10 to 135 s each on 16 vCPUs (AMD EPYC)."]}